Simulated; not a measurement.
{"formula": "ScCrRh4Al2", "space_group": "P4/mmm", "property": "magnetic ground state among collinear orders", "method": {"name": "r²SCAN", "program": "dft", "known_error": "On metals of V to Ni other than oxides and halides in our tests, it told rightly whether a magnet has a net moment or is an antiferromagnet in 82 of 96, made strong magnets' net moments 14% too large on average, and gave moments to 13 of 22 that have no magnetic order. Its competing phases and elements may have used any of our builds. Put on one zero, their energies agreed within 0.13 meV per atom in nine of ten, but about one magnetic run in fifty ended in another state."}, "notes": ["The moments are spins alone, and a site's is that within a sphere whose radius is about 0.4 of its atom's shortest bond.", "Plain r²SCAN's moments in the antiferromagnetic metals that we tested were about right where the measured ones are large, but 1 to 2 μB too high where those are about 2 μB or less. Plain r²SCAN also gives moments, small or large, to many metals that have no magnetic order."], "caution": "Some of these results are doubtful; see the notes after them.", "structure": {"cell": {"a": 4.315, "c": 6.08}, "sites": [["Sc", "1a", 0, 0, 0], ["Cr", "1d", 0.5, 0.5, 0.5], ["Rh", "4i", 0, 0.5, 0.2588], ["Al", "1b", 0, 0, 0.5], ["Al", "1c", 0.5, 0.5, 0]], "relaxed_in": "r²SCAN", "starting_structure": "a calculated one from the Open Quantum Materials Database"}, "values": {"magnetic_order": "antiferromagnetic", "kind_of_order_is_decided_in_this_method": true, "net_moment_μB_per_formula_unit": 0.0, "site_moments_μB": {"Cr": [2.94, -2.94]}, "list_of_orders": [{"order": "the ground state's order (spins opposed in half of the Cr–Cr pairs at 4.32 Å and all at 6.05 Å)", "energy_meV_per_magnetic_atom": -76}, {"order": "spins opposed in all of the Cr–Cr pairs at 4.32 Å and all at 6.05 Å", "energy_meV_per_magnetic_atom": -29}, {"order": "spins opposed in half of the Cr–Cr pairs at 4.32 Å and none at 6.05 Å", "energy_meV_per_magnetic_atom": -26}, {"order": "spins opposed in all of the Cr–Cr pairs at 4.32 Å and none at 6.05 Å", "energy_meV_per_magnetic_atom": -13.4}, {"order": "parallel spins", "energy_meV_per_magnetic_atom": 0}]}, "ground_state": {"method": "r²SCAN", "program": "dft", "energy_above_hull_meV_per_atom": 0}, "notes_on_the_results": {"notes": ["By their coarse meshes of k-points, the list's energies can be several meV off.", "Spins are opposed in half of the Cr–Cr pairs at 4.31 Å and in all at 6.08 Å. The spins form alternating (101) layers, 3.5 Å apart.", "This is the lowest state found from seven collinear starts. The list's distances and energies, per Cr, are from rougher runs with fewer k-points, on the structure relaxed from parallel spins. With the two compared states relaxed and with the full k-points, this state lies 76 meV per Cr below parallel spins. The list leaves out further states, from −1.1 up."]}}